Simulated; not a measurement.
{"series": "AlN with 4 Mg on cation sites and 4 Zr on cation sites, in a cell of 48 formula units, as a film", "what_changes": "the strain", "about": "These values are gathered from the members' own records, and the series may have further members that aren't given here. A pair of members is compared in the methods that have both. The methods disagree on it if two put it in opposite orders, each by more than any stated margin, and it's otherwise too close to tell if one is within that margin. Signs are counted likewise. A percentage is null where the mean size is within the margin. Agreement between methods doesn't show that they're right.", "quantities": [{"quantity": "the wurtzite phase's gap, in eV", "methods_and_checks": ["DFT, from structures that the learned potential PET-MAD proposed. Each semilocal functional has its own relaxations, and any other method is a single point on those of r²SCAN+rVV10. A film is a bulk cell, strained from its own composition's stress-free wurtzite phase. The gap counts a defect's level. The nearest checks against measurements follow. The HSE06 gap, against AlScN, AlBN, AlYN and ZnMgO films: 12% off on 13 values (mark 10%); the changes are 39% off; 7 of 8 go the right way. This missed our marks."], "members": [{"member": "-3%", "r²SCAN+rVV10": 2.99, "r²SCAN": 3.0, "PBEsol": 2.57, "LDA": 2.57, "HSE06": 3.77}, {"member": "-2%", "r²SCAN+rVV10": 3.01, "r²SCAN": 3.02, "PBEsol": 2.6, "LDA": 2.59, "HSE06": 3.79}, {"member": "-1%", "r²SCAN+rVV10": 2.97, "r²SCAN": 2.98, "PBEsol": 2.56, "LDA": 2.55, "HSE06": 3.76}, {"member": "0%", "r²SCAN+rVV10": 2.93, "r²SCAN": 2.94, "PBEsol": 2.52, "LDA": 2.51, "HSE06": 3.73}, {"member": "1%", "r²SCAN+rVV10": 2.88, "r²SCAN": 2.9, "PBEsol": 2.48, "LDA": 2.46, "HSE06": 3.68}, {"member": "2%", "r²SCAN+rVV10": 2.83, "r²SCAN": 2.85, "PBEsol": 2.42, "LDA": 2.39, "HSE06": 3.63}, {"member": "3%", "r²SCAN+rVV10": 2.76, "r²SCAN": 2.79, "PBEsol": 2.34, "LDA": 2.32, "HSE06": 3.57}], "agreement": {"margin": 0.03, "all methods": {"on_each_member's_sign": {"agree": 7, "disagree": 0}, "on_each_pair's_order": {"agree": 17, "disagree": 0, "too_close_to_tell": 4}}, "r²SCAN against r²SCAN+rVV10": {"on_each_member's_sign": {"agree": 7, "disagree": 0}, "on_each_pair's_order": {"agree": 19, "disagree": 0, "too_close_to_tell": 2}, "mean_difference": 0.0157, "mean_absolute_difference_as_percent_of_the_mean_size": 0.5, "mean_absolute_difference_in_changes_between_members_as_percent_of_their_mean_size": 7.8}, "PBEsol against r²SCAN+rVV10": {"on_each_member's_sign": {"agree": 7, "disagree": 0}, "on_each_pair's_order": {"agree": 19, "disagree": 0, "too_close_to_tell": 2}, "mean_difference": -0.411, "mean_absolute_difference_as_percent_of_the_mean_size": 14.1, "mean_absolute_difference_in_changes_between_members_as_percent_of_their_mean_size": 6.9}, "LDA against r²SCAN+rVV10": {"on_each_member's_sign": {"agree": 7, "disagree": 0}, "on_each_pair's_order": {"agree": 19, "disagree": 0, "too_close_to_tell": 2}, "mean_difference": -0.426, "mean_absolute_difference_as_percent_of_the_mean_size": 14.6, "mean_absolute_difference_in_changes_between_members_as_percent_of_their_mean_size": 8.6}, "HSE06 against r²SCAN+rVV10": {"on_each_member's_sign": {"agree": 7, "disagree": 0}, "on_each_pair's_order": {"agree": 17, "disagree": 0, "too_close_to_tell": 4}, "mean_difference": 0.794, "mean_absolute_difference_as_percent_of_the_mean_size": 27.3, "mean_absolute_difference_in_changes_between_members_as_percent_of_their_mean_size": 12.1}}}, {"quantity": "the barrier to uniform reversal by the layered hexagonal structure, in meV per formula unit", "methods_and_checks": ["DFT, from structures that the learned potential PET-MAD proposed. Each semilocal functional has its own relaxations, and any other method is a single point on those of r²SCAN+rVV10. A film is a bulk cell, strained from its own composition's stress-free wurtzite phase. A barrier is its top over the starting state, so it leaves out the larger climb from any lower structure on the way. Barriers have no measured values. The nearest checks against measurements follow, for r²SCAN+rVV10. The steepest slope of a uniform reversal's energy against its polarisation, in stress-free cells, against alloy films' coercive fields: 4.0 times as large on 9 values (mark 50%). This missed our marks. In clamped AlScN it's 6 times. Films switch by nuclei and moving walls. That slope's relative changes, against those of coercive fields: the changes are 39% off; 12 of 14 go the right way. This met our marks."], "members": [{"member": "-3%", "r²SCAN+rVV10": 557.3, "r²SCAN": 555.8, "PBEsol": 519.8, "LDA": 533.8, "HSE06": 547.9}, {"member": "-2%", "r²SCAN+rVV10": 473.9, "r²SCAN": 475.3, "PBEsol": 436.2, "LDA": 446.2, "HSE06": 465.8}, {"member": "-1%", "r²SCAN+rVV10": 396.0, "r²SCAN": 399.5, "PBEsol": 359.0, "LDA": 365.4, "HSE06": 389.2}, {"member": "0%", "r²SCAN+rVV10": 323.7, "r²SCAN": 328.9, "PBEsol": 288.0, "LDA": 291.4, "HSE06": 318.2}, {"member": "1%", "r²SCAN+rVV10": 256.7, "r²SCAN": 263.2, "PBEsol": 222.9, "LDA": 223.5, "HSE06": 252.3}, {"member": "2%", "r²SCAN+rVV10": 194.4, "r²SCAN": 201.9, "PBEsol": 162.9, "LDA": 161.2, "HSE06": 191.2}, {"member": "3%", "r²SCAN+rVV10": 136.5, "r²SCAN": 144.6, "PBEsol": 107.7, "LDA": 104.0, "HSE06": 134.3}], "agreement": {"margin": 2.0, "all methods": {"on_each_member's_sign": {"agree": 7, "disagree": 0}, "on_each_pair's_order": {"agree": 21, "disagree": 0}}, "r²SCAN against r²SCAN+rVV10": {"on_each_member's_sign": {"agree": 7, "disagree": 0}, "on_each_pair's_order": {"agree": 21, "disagree": 0}, "mean_difference": 4.39, "mean_absolute_difference_as_percent_of_the_mean_size": 1.4, "mean_absolute_difference_in_changes_between_members_as_percent_of_their_mean_size": 2.2}, "PBEsol against r²SCAN+rVV10": {"on_each_member's_sign": {"agree": 7, "disagree": 0}, "on_each_pair's_order": {"agree": 21, "disagree": 0}, "mean_difference": -34.6, "mean_absolute_difference_as_percent_of_the_mean_size": 10.3, "mean_absolute_difference_in_changes_between_members_as_percent_of_their_mean_size": 2.1}, "LDA against r²SCAN+rVV10": {"on_each_member's_sign": {"agree": 7, "disagree": 0}, "on_each_pair's_order": {"agree": 21, "disagree": 0}, "mean_difference": -30.4, "mean_absolute_difference_as_percent_of_the_mean_size": 9.1, "mean_absolute_difference_in_changes_between_members_as_percent_of_their_mean_size": 2.1}, "HSE06 against r²SCAN+rVV10": {"on_each_member's_sign": {"agree": 7, "disagree": 0}, "on_each_pair's_order": {"agree": 21, "disagree": 0}, "mean_difference": -5.66, "mean_absolute_difference_as_percent_of_the_mean_size": 1.7, "mean_absolute_difference_in_changes_between_members_as_percent_of_their_mean_size": 1.7}}}, {"quantity": "the barrier on the lowest free path found, in meV per formula unit", "methods_and_checks": ["DFT, from structures that the learned potential PET-MAD proposed. Each semilocal functional has its own relaxations, and any other method is a single point on those of r²SCAN+rVV10. A film is a bulk cell, strained from its own composition's stress-free wurtzite phase. A barrier is its top over the starting state, so it leaves out the larger climb from any lower structure on the way. On a free path the rows of atoms needn't reverse in step, so its barrier depends on the cell's size. The main method is r²SCAN+rVV10. The other methods have only the saddle that is highest in the main one. Barriers have no measured values. The nearest checks against measurements follow, for r²SCAN+rVV10. The steepest slope of a uniform reversal's energy against its polarisation, in stress-free cells, against alloy films' coercive fields: 4.0 times as large on 9 values (mark 50%). This missed our marks. In clamped AlScN it's 6 times. Films switch by nuclei and moving walls. That slope's relative changes, against those of coercive fields: the changes are 39% off; 12 of 14 go the right way. This met our marks."], "members": [{"member": "-3%", "r²SCAN+rVV10": 90.6, "r²SCAN": 86.5, "PBEsol": 88.8, "LDA": 92.1, "HSE06": 86.3}, {"member": "-2%", "r²SCAN+rVV10": 89.7, "r²SCAN": 85.6, "PBEsol": 88.5, "LDA": 92.1, "HSE06": 86.0}, {"member": "-1%", "r²SCAN+rVV10": 83.7, "r²SCAN": 79.9, "PBEsol": 81.6, "LDA": 85.2, "HSE06": 80.0}, {"member": "0%", "r²SCAN+rVV10": 82.3, "r²SCAN": 79.1, "PBEsol": 80.7, "LDA": 83.5, "HSE06": 80.0}, {"member": "1%", "r²SCAN+rVV10": 75.4, "r²SCAN": 73.0, "PBEsol": 73.0, "LDA": 74.9, "HSE06": 72.9}, {"member": "2%", "r²SCAN+rVV10": 70.8, "r²SCAN": 68.9, "PBEsol": 68.3, "LDA": 70.0, "HSE06": 69.2}, {"member": "3%", "r²SCAN+rVV10": 63.8, "r²SCAN": 62.5, "PBEsol": 60.4, "LDA": 61.4, "HSE06": 62.4}], "agreement": {"margin": 2.0, "all methods": {"on_each_member's_sign": {"agree": 7, "disagree": 0}, "on_each_pair's_order": {"agree": 19, "disagree": 0, "too_close_to_tell": 2}}, "r²SCAN against r²SCAN+rVV10": {"on_each_member's_sign": {"agree": 7, "disagree": 0}, "on_each_pair's_order": {"agree": 19, "disagree": 0, "too_close_to_tell": 2}, "mean_difference": -2.97, "mean_absolute_difference_as_percent_of_the_mean_size": 3.7, "mean_absolute_difference_in_changes_between_members_as_percent_of_their_mean_size": 11.2}, "PBEsol against r²SCAN+rVV10": {"on_each_member's_sign": {"agree": 7, "disagree": 0}, "on_each_pair's_order": {"agree": 19, "disagree": 0, "too_close_to_tell": 2}, "mean_difference": -2.14, "mean_absolute_difference_as_percent_of_the_mean_size": 2.7, "mean_absolute_difference_in_changes_between_members_as_percent_of_their_mean_size": 7.1}, "LDA against r²SCAN+rVV10": {"on_each_member's_sign": {"agree": 7, "disagree": 0}, "on_each_pair's_order": {"agree": 19, "disagree": 0, "too_close_to_tell": 2}, "mean_difference": 0.414, "mean_absolute_difference_as_percent_of_the_mean_size": 1.9, "mean_absolute_difference_in_changes_between_members_as_percent_of_their_mean_size": 16.6}, "HSE06 against r²SCAN+rVV10": {"on_each_member's_sign": {"agree": 7, "disagree": 0}, "on_each_pair's_order": {"agree": 19, "disagree": 0, "too_close_to_tell": 2}, "mean_difference": -2.79, "mean_absolute_difference_as_percent_of_the_mean_size": 3.5, "mean_absolute_difference_in_changes_between_members_as_percent_of_their_mean_size": 11.3}}}, {"quantity": "the polarisation that reverses by the layered hexagonal structure, in μC/cm²", "methods_and_checks": ["DFT, from structures that the learned potential PET-MAD proposed. Each semilocal functional has its own relaxations, and any other method is a single point on those of r²SCAN+rVV10. A film is a bulk cell, strained from its own composition's stress-free wurtzite phase. The nearest checks against measurements follow, for r²SCAN+rVV10. The polarisation, against the remanent one of AlScN, AlBN, AlYN, AlGdN, GaScN and ZnMgO films: 7% off on 15 values (mark 10%); the changes are 37% off; 6 of 6 go the right way. This met our marks."], "members": [{"member": "-3%", "r²SCAN+rVV10": 140.4, "r²SCAN": 140.0, "PBEsol": 139.6, "LDA": 141.8}, {"member": "-2%", "r²SCAN+rVV10": 134.8, "r²SCAN": 134.5, "PBEsol": 133.9, "LDA": 135.9}, {"member": "-1%", "r²SCAN+rVV10": 129.2, "r²SCAN": 129.1, "PBEsol": 128.2, "LDA": 130.0}, {"member": "0%", "r²SCAN+rVV10": 123.7, "r²SCAN": 123.7, "PBEsol": 122.5, "LDA": 124.0}, {"member": "1%", "r²SCAN+rVV10": 118.3, "r²SCAN": 118.3, "PBEsol": 116.7, "LDA": 118.0}, {"member": "2%", "r²SCAN+rVV10": 112.7, "r²SCAN": 112.9, "PBEsol": 110.7, "LDA": 111.9}, {"member": "3%", "r²SCAN+rVV10": 106.9, "r²SCAN": 107.4, "PBEsol": 104.3, "LDA": 105.2}], "agreement": {"margin": 0.3, "all methods": {"on_each_member's_sign": {"agree": 7, "disagree": 0}, "on_each_pair's_order": {"agree": 21, "disagree": 0}}, "r²SCAN against r²SCAN+rVV10": {"on_each_member's_sign": {"agree": 7, "disagree": 0}, "on_each_pair's_order": {"agree": 21, "disagree": 0}, "mean_difference": -0.0143, "mean_absolute_difference_as_percent_of_the_mean_size": 0.2, "mean_absolute_difference_in_changes_between_members_as_percent_of_their_mean_size": 2.4}, "PBEsol against r²SCAN+rVV10": {"on_each_member's_sign": {"agree": 7, "disagree": 0}, "on_each_pair's_order": {"agree": 21, "disagree": 0}, "mean_difference": -1.44, "mean_absolute_difference_as_percent_of_the_mean_size": 1.2, "mean_absolute_difference_in_changes_between_members_as_percent_of_their_mean_size": 5.3}, "LDA against r²SCAN+rVV10": {"on_each_member's_sign": {"agree": 7, "disagree": 0}, "on_each_pair's_order": {"agree": 21, "disagree": 0}, "mean_difference": 0.114, "mean_absolute_difference_as_percent_of_the_mean_size": 0.7, "mean_absolute_difference_in_changes_between_members_as_percent_of_their_mean_size": 9.1}}}]}